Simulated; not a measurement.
{"formula": "MgCdS2", "space_group": "P3m1", "property": "second-order optical susceptibility", "method": {"name": "r²SCAN perturbation theory to third order, for the electrons at low frequency with the ions held", "program": "The DFT code, with our own scripts for the figures over directions", "known_error": "In our tests on 17 crystals with gaps over 1.5 eV in r²SCAN, a main entry was typically 15% from the one measured with infrared light and at worst 3 times it, in NaNO₂, and small entries were far rougher."}, "notes": ["The response has local fields but no excitons, and keeps r²SCAN's own gap, which is about 2.5 eV on its k-mesh, though a mesh can miss the band edges.", "d is half of χ⁽²⁾, in Voigt's notation with x along a and z along c. Symmetry, and Kleinman's at low frequency, gives the entries that aren't listed, and all change sign in the inverted crystal.", "A powder's d is Kurtz and Perry's root mean square over orientations, which ignores phase matching. The largest d is a size, without its sign.", "Miller's ratio is the powder's d over the cube of the mean linear susceptibility.", "The remaining notes are on the crystal's structure and ground state.", "The gap in r²SCAN is typically 20 to 30% too narrow, by our tests."], "structure": {"cell": {"a": 4.093, "c": 6.627}, "sites": [["Mg", "1a", 0, 0, 0], ["Cd", "1b", "1/3", "2/3", 0.4938], ["S", "1a", 0, 0, 0.6296], ["S", "1b", "1/3", "2/3", 0.1094]], "relaxed_in": "r²SCAN", "starting_structure": "a calculated one from the Open Quantum Materials Database"}, "values": {"powder_d_pm_per_V": 3.67, "largest_d_with_pump_and_harmonic_polarised_alike_pm_per_V": 5.11, "light_polarised_for_that_d": "along c", "d_pm_per_V": {"d33": -5.11, "d22": -3.85, "d31": 2.13}, "refractive_indices_for_light_polarised": {"across c": 2.118, "along c": 2.126}, "miller_ratio_pm_per_V": 0.086}, "ground_state": {"method": "r²SCAN", "program": "dft", "energy_above_hull_meV_per_atom": 16, "magnetic_order": "none"}, "run_times": {"this_property": ["r²SCAN DFPT Raman tensors and χ⁽²⁾ with their ground state (4 atoms, 144 k-points, 600-point k-mesh for the density and further k-points of its own for the field's response): 30 s on 16 vCPUs (AMD EPYC)."]}}